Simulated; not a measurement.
{"formula": "Rb2NbI4Br2", "space_group": "C2/m", "property": "magnetic ground state among collinear orders", "method": {"name": "r²SCAN+rVV10", "program": "dft", "known_error": "On insulators without a U in our tests, it told rightly whether a magnet has a net moment or is an antiferromagnet in 124 of 135, missed measured ordered moments by 0.4 μB on average, and gave an order to 9 of 22 that really have none. Its competing phases and elements may have used any of our builds. Put on one zero, their energies agreed within 0.13 meV per atom in nine of ten, but about one magnetic run in fifty ended in another state."}, "notes": ["The moments are spins alone, and a site's is that within a sphere whose radius is about 0.4 of its atom's shortest bond. That holds only a third to three quarters of a 4d or 5d ion's spin.", "The values with spin–orbit coupling rest on a further run, with no atom moved and the spins started along c. All the others leave it out.", "Without a U, the gap in r²SCAN+rVV10 of a compound with moments on an open d shell can be several times too narrow."], "caution": "Some of these results are doubtful; see the notes after them.", "values": {"magnetic_order": "antiferromagnetic", "kind_of_order_is_decided_in_this_method": true, "net_moment_μB_per_formula_unit": 0.0, "site_moments_μB": {"Nb": [0.67, -0.67]}, "with_spin_orbit": {"sizes_of_spin_moments_μB": {"Nb": 0.67}}, "without_it_on_the_same_k_points": {"sizes_of_spin_moments_μB": {"Nb": 0.67}}, "list_of_orders": [{"order": "the ground state's order (spins opposed in all of the Nb–Nb pairs at 7.61 Å, all at 7.65 Å and none at 7.71 Å)", "energy_meV_per_magnetic_atom": -4.9}, {"order": "spins opposed in none of the Nb–Nb pairs at 7.61 Å, none at 7.65 Å and all at 7.71 Å", "energy_meV_per_magnetic_atom": -4.5}, {"order": "spins opposed in all of the Nb–Nb pairs at 7.61 Å, none at 7.65 Å and half at 7.71 Å", "energy_meV_per_magnetic_atom": -2.3}, {"order": "spins opposed in none of the Nb–Nb pairs at 7.61 Å, all at 7.65 Å and half at 7.71 Å", "energy_meV_per_magnetic_atom": -2.2}, {"order": "parallel spins", "energy_meV_per_magnetic_atom": 0}]}, "structure": {"cell": {"a": 9.968, "b": 11.762, "c": 7.651, "beta": 130.98}, "sites": [["Rb", "4g", 0, 0.2246, 0], ["Nb", "2c", 0, 0, 0.5], ["I", "4h", 0, 0.2417, 0.5], ["I", "4i", 0.2842, 0, 0.9851], ["Br", "4i", 0.2196, 0, 0.4377]], "relaxed_in": "r²SCAN+rVV10", "starting_structure": "a calculated one, made by putting other elements into a structure from the Materials Project or the Crystallography Open Database and relaxing it with the learned potential PET-OMat"}, "ground_state": {"method": "r²SCAN+rVV10", "program": "dft", "energy_above_hull_meV_per_atom": 0}, "notes_on_the_results": {"notes": ["By their coarse meshes of k-points, the list's energies can be several meV off.", "Spins are opposed in all of the Nb–Nb pairs at 7.61 Å and in all at 7.65 Å. The spins form alternating (001) layers, 5.8 Å apart. With its spins parallel, the net moment is 1.00 μB per formula unit, which counts the spin outside the spheres too.", "This is the lowest state found from seven collinear starts. The list's distances and energies, per Nb, are from rougher runs with fewer k-points, on the structure relaxed from parallel spins. With the full k-points, and relaxed only where that promised a gain, this state lies 4.9 meV per Nb below parallel spins. Relaxing this order promised next to no gain, so its structure is the one to which the parallel start relaxed. The list leaves out further states, from +0.2 up."]}}